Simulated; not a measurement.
{"formula": "Li11Co2O8", "space_group": "Pmm2", "property": "Bader charges", "method": {"name": "r²SCAN+U (U = 2.3 eV on Co), with Bader's analysis of the density", "program": "our DFT code", "known_error": "In our tests on over 100 crystals, our DFT code's and VASP's mean charges of an element differed by 0.01 e in the median, and by about 0.3 e at most, in perchlorates, where our DFT code's match a calculation with all the electrons."}, "notes": ["Sites are numbered by element in the order of the structure's list, and are given only where an element's atoms differ by 0.05 e or more.", "A Bader charge is not an oxidation state: in a salt it's usually smaller, and in an alloy it also counts how the atoms share the space.", "Our own script averages the atoms' charges, and gives any maximum of the density on a bond between two like atoms of a non-metal or metalloid to those atoms.", "The remaining notes are on the crystal's structure and ground state.", "In our tests on oxides, the gap in r²SCAN with a U missed measured ones by 0.5 eV on average, and was about as often too wide as too narrow.", "r²SCAN+U can choose the wrong magnetic order, or give one to a crystal that really has none."], "structure": {"cell": {"a": 6.45, "b": 6.488, "c": 4.631}, "sites": [["Li", "1a", 0, 0, 0], ["Li", "1a", 0, 0, 0.4899], ["Li", "1d", 0.5, 0.5, 0.5997], ["Li", "4i", 0.2464, 0.297, 0.0383], ["Li", "4i", 0.2869, 0.2119, 0.5368], ["Co", "1b", 0, 0.5, 0.5458], ["Co", "1c", 0.5, 0, 0.0347], ["O", "2e", 0.2362, 0, 0.2564], ["O", "2f", 0.2494, 0.5, 0.3526], ["O", "2g", 0, 0.2447, 0.7535], ["O", "2h", 0.5, 0.2536, 0.8077]], "relaxed_in": "r²SCAN+U (U = 2.3 eV on Co)", "starting_structure": "a calculated one from the Open Quantum Materials Database"}, "values": {"mean_charges_e": {"Li": 0.88, "Co": 1.35, "O": -1.55}, "charges_of_unlike_sites_e": {"Co1": 1.52, "Co2": 1.18, "O1": -1.61, "O2": -1.46, "O3": -1.52, "O4": -1.59}, "mean_basin_volumes_Å3": {"Li": 3.0, "Co": 11.0, "O": 17.4}}, "ground_state": {"method": "r²SCAN+U", "program": "our DFT code", "energy_above_hull_meV_per_atom": 35, "magnetic_order": "antiferromagnetic", "kind_of_order_is_decided_in_this_method": false}, "run_times": {"this_property": ["Our DFT code, r²SCAN+U single point with Bader charges (42 atoms, 96 k-points, spin-polarised): 66 s on 16 vCPUs (Intel Xeon)."]}}